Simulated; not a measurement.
{"fragment": "RhCl", "formula": "RhCl", "covered_by": "P*, 4 in the cell, or 3.7 a nm²", "face": "Rh(211)", "about": "Part of a network of reactions for the thermal atomic layer deposition of Rh on itself. The slab was cut from the crystal at rev-vdW-DF2's lattice (a = 3.811 Å), and is 8.4 Å thick, with its lowest 50% of atoms held. It has (111) terraces three atoms wide, between (100) steps. In rev-vdW-DF2's tests of this slab with Cl, CO and an adatom, a finer k-mesh than the energies' moved an energy of adsorption by up to 0.02 eV (1.3%), a wider cell (where the site was the same) by 0.006 eV (0.4%), and more held layers by 0.03 eV (1.7%), where the percentages are of those energies' mean size. The clean slab has no moment in rev-vdW-DF2, but r²SCAN+rVV10 has a magnetic state that is 2 meV an atom lower, which isn't used.", "method": "Plane-wave PAW DFT in our DFT code. rev-vdW-DF2 made the structures and vibrations, from starts that learned potentials proposed, and r²SCAN+rVV10, optB88-vdW and RPBE are single points on those structures. optB88-vdW is close kin to rev-vdW-DF2, so their agreement shows little. RPBE has no dispersion, so it binds large fragments too weakly, to the slab and to each other. A star marks what is adsorbed. Energies are electronic, with no zero-point energy unless they say so. PET-MAD ran with D3 dispersion. The slab is Rh72, with its lowest 36 atoms held, in a cell of 1.07 nm² by 25 Å, with a dipole correction. Its k-mesh is 2×2 shifted for structures and 3×3 for energies, which are extrapolated from a Gaussian smearing of 0.2 eV. Each energy had a search for lower electronic states. rev-vdW-DF2's also tested for a magnet, and the other methods have spin only where it found one. In a bond or a structure the slab's atoms are marked (s) and the layer's (l), and z is from the slab's highest atom under the layer alone. Atoms count as bonded within 1.22 times the sum of their covalent radii plus 0.1 Å, and hollows of different stacking aren't told apart. Wavenumbers are with the slab held still, so by the reduced mass the stretch of a bond to one of its atoms is too low, by up to about half where that atom is much the lighter. The layer is held still too, so the stretch of a heavy atom's bond to one of its light atoms can be several times too low. The layer serves as the surface. Its atoms stay near their places in the lowest arrangement found in which all touch the slab, and none of the slab's moves by over about 1.8 Å. Each energy is taken against that layer alone. Whatever the equation names is added to the whole layer. Whether such a layer would form, or last at a process's temperature, isn't tested here.", "the_layer_alone_in_rev-vdW-DF2": {"copies_by_their_bonds": {"P to 5 Rh": 3, "P to 3 Rh": 1}}, "known_errors": ["Against 9 binding energies of H, O and small molecules on Ru, Rh and Ir, derived from measurements, the mean absolute error was 0.33 eV (29% of the mean size) in rev-vdW-DF2, 0.49 (43%) in r²SCAN+rVV10, 0.33 (29%) in optB88-vdW and 0.29 (25%) in RPBE. In rev-vdW-DF2, all of them were too strong. RPBE's error is mostly that of NH₃ and two alkanes, which it binds too weakly or not at all. In rev-vdW-DF2, 7 differences between them of over 0.2 eV (0.61 on average) were 25% off, and 100% had the right sign. So rev-vdW-DF2 missed our pass mark (0.2 eV and 25%, with differences under 50% off and 85% right in sign). Trends between faces are barely tested. No measured case had a halogen, a precursor or a large ligand, or was on Mo or a compound.", "In all 26 whole reactions that were checked against tabulated enthalpies (of metal halides, carbonyls and RuO₄), all four methods put the way from the gaseous precursor to the film too far uphill, by a mean 1.6 to 1.9 eV a molecule (47% to 57% of the mean size). Their spread doesn't show this error, and how it's shared among the steps is unknown.", "That check is of clean faces. Among spectators only two values were checked, water's binding among O on Ru and CO's barrier to burning among O on Rh (with 0.44 of a layer, against the measured 0.5), and the mean absolute error was 0.18 eV (20% of the mean size) in rev-vdW-DF2, 0.33 (37%) in r²SCAN+rVV10, 0.18 (21%) in optB88-vdW and 0.27 (30%) in RPBE. These are too few for a pass.", "A lower arrangement may exist. A fragment that is no step's reactant has seldom had such a start.", "Of 161 random states and tops on covered faces, a search twice as long from another seed found one lower by over 0.1 eV for 29 (18%), by 1.12 eV at most, and only a higher one for 25. It found one for 1 of the 2 that had none.", "In 14 random cases with no spin in the narrower cells, VASP's r²SCAN+rVV10 gave the saddles' heights over their two ends within 0.008 eV of this program's on average (1.0% of their mean size), and 0.04 eV at worst."], "search": "The learned potential PET-MAD relaxed 40 starts, and then 16 changes to the lowest. Another learned potential relaxed the lowest again, with more starts. DFT relaxed 5 of the proposed structures.", "reaction": "Rh(solid) + HCl(g) → RhCl* + 0.5 H2(g)", "its_energy_eV": {"covered": {"rev-vdW-DF2": -0.8, "r²SCAN+rVV10": -0.92, "optB88-vdW": -0.79, "RPBE": -0.31, "range": "0.61 eV, 87% of their mean size (0.13 eV without RPBE)", "signs": "agree"}, "clean": {"rev-vdW-DF2": -1.17, "r²SCAN+rVV10": -1.38, "optB88-vdW": -1.2, "RPBE": -0.76}}, "rise_from_the_clean_face_eV": {"rev-vdW-DF2": 0.37, "r²SCAN+rVV10": 0.46, "optB88-vdW": 0.41, "RPBE": 0.46, "range": "0.09 eV, 21% of their mean size (0.09 eV without RPBE)", "signs": "agree"}, "in_rev-vdW-DF2": {"bonded": "Rh to 2 P and 5 Rh; Cl to 2 Rh", "bonded_on_the_clean_face": "Rh to 5 Rh; Cl to 2 Rh", "bonds_to_the_slab_Å": {"Rh1–P(l)": [2.49, 2.75], "Rh1–Rh(s)": [2.61, 2.64, 2.67, 2.73, 2.79], "Cl2–Rh(s)": [2.47, 2.47]}, "own_bonds_Å": {"Rh1–Cl2": 2.51}, "bader_charge_e": -0.25, "bader_charges_e": {"Rh1": 0.15, "Cl2": -0.39}, "work_function_eV": {"the_layer_alone": 5.29, "with_it": 5.29}, "wavenumbers_cm-1": "87 94 120 136 166 232", "structure_Å": "Rh1 0.00 0.00 0.70; Cl2 -1.41 -1.61 2.02; Rh(s) -1.09 0.88 -1.57; Rh(s) 0.96 -0.82 -1.62; Rh(s) 1.35 1.71 -0.74; Rh(s) -0.48 -2.58 -0.05; Rh(s) -2.56 -0.85 -0.03; P(l) -2.26 1.52 0.34; P(l) 1.84 -1.64 0.36"}, "run_times": ["a search for a fragment's layers with the learned potential PET-MAD (97 atoms): 4,786 s on 16 vCPUs (AMD EPYC).", "anneals by molecular dynamics, and relaxations with a learned potential, and not DFT (76 atoms): 78 s on one shared H100.", "relaxations with a learned potential, and not DFT, 2 runs (76 to 78 atoms): 1 to 6 s each on one shared H100.", "rev-vdW-DF2 relaxation of a slab in our DFT code, 9 runs (76 to 78 atoms): 58 to 236 s each on 16 vCPUs (AMD EPYC, Intel Xeon).", "rev-vdW-DF2 single point on a slab in our DFT code, with a search for lower electronic states, 3 runs (76 to 78 atoms): 46 to 441 s each on 16 vCPUs (AMD EPYC).", "a search for a fragment's poses with the learned potential PET-MAD (78 atoms): 147 s on 16 vCPUs (AMD EPYC).", "r²SCAN+rVV10 single point on a slab in our DFT code, with a search for lower electronic states, 2 runs (76 to 78 atoms): 157 to 233 s each on 16 vCPUs (AMD EPYC).", "optB88-vdW single point on a slab in our DFT code, with a search for lower electronic states, 2 runs (76 to 78 atoms): 59 to 116 s each on 16 vCPUs (AMD EPYC).", "RPBE single point on a slab in our DFT code, with a search for lower electronic states, 2 runs (76 to 78 atoms): 50 to 71 s each on 16 vCPUs (AMD EPYC, Intel Xeon).", "rev-vdW-DF2 force constants of an adsorbate by finite differences in our DFT code (78 atoms): 225 s on 16 vCPUs (AMD EPYC)."]}